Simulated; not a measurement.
{"formula": "CaYPd2Ga2", "space_group": "P-3m1", "property": "electric field gradients and quadrupole couplings", "method": {"name": "r²SCAN", "program": "our DFT code", "known_error": "In our tests on 74 crystals, 83 quadrupole couplings of various elements lay typically 10% from the measured ones, and within 25% four times in five, though small ones can be far off."}, "notes": ["The gradients are for atoms at rest. Vzz is the tensor's principal value of largest size. A coupling is the size of eQVzz/h, for the isotope's tabulated quadrupole moment Q (Stone, IAEA, INDC(NDS)-0833, 2021).", "The gradient at Pd is what is left of large parts that cancel. In our repeats of gradients over 0.3 × 10²¹ V/m² that passed our other checks, our DFT code's and VASP's sizes differed by over a quarter at 3 of 36 sites of Pd and 12 of 55 of Pt."], "caution": "Some of these results are doubtful; see the notes after them.", "values": {"sites": {"Ca": {"Vzz_1e21_V_per_m2": -1.76, "asymmetry": 0.0, "isotope": "43Ca", "quadrupole_coupling_size_MHz": 1.74, "highest_NQR_line_MHz": 0.372}, "Y": {"Vzz_1e21_V_per_m2": -2.09, "asymmetry": 0.0}, "Pd": {"Vzz_1e21_V_per_m2": 9.85, "asymmetry": 0.0, "isotope": "105Pd", "quadrupole_coupling_size_MHz": 157, "highest_NQR_line_MHz": 47.1}, "Ga": {"Vzz_1e21_V_per_m2": 14.3, "asymmetry": 0.0, "Vzz_axis": "along c", "isotope": "69Ga", "quadrupole_coupling_size_MHz": 59.2, "highest_NQR_line_MHz": 29.6}}}, "structure": {"cell": {"a": 4.412, "c": 7.391}, "sites": [["Ca", "1a", 0, 0, 0], ["Y", "1b", 0, 0, 0.5], ["Pd", "2d", "1/3", "2/3", 0.2746], ["Ga", "2d", "1/3", "2/3", 0.7347]], "relaxed_in": "r²SCAN", "starting_structure": "a calculated one from the Alexandria database"}, "ground_state": {"method": "r²SCAN", "program": "our DFT code", "energy_above_hull_meV_per_atom": 43, "magnetic_order": "none"}, "notes_on_the_results": {"notes": ["By Löwdin's projections, Ga's p orbital along the axis of Vzz holds 0.65 electrons, and the two across it 0.89 each on average. These counts move charge from anions to cations, so they compare only between sites with like neighbours, and to about 0.03 electron. In our tests such counts followed large changes of a gradient, but not always those of about 10%.", "At Ca, Y and Pd, a coarser mesh of k-points may change the gradient by up to a quarter, or by 0.04 × 10²¹ V/m² where it is small."]}, "run_times": {"this_property": ["Our DFT code, r²SCAN single point with electric field gradients (6 atoms, 3,600 k-points): 15 s on 16 vCPUs (AMD EPYC).", "Our DFT code, r²SCAN single point with electric field gradients (6 atoms, 1,944 k-points): 25 s on 4 vCPUs (AMD EPYC).", "Our DFT code, r²SCAN single point (6 atoms, 847 k-points): 19 s on 4 vCPUs (AMD EPYC).", "Together these used 6.9 vCPU-minutes."]}}